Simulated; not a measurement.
{"formula": "MgBeTe2", "space_group": "Pmn2_1", "property": "Seebeck coefficient against doping and temperature", "of": {"carriers": "electrons"}, "method": {"name": "Boltzmann equation at a constant relaxation time, on r²SCAN's bands with spin–orbit coupling and without rVV10", "program": "The DFT code and BoltzTraP2 26.3.1", "known_error": "In our only tests with gaps over 1 eV in r²SCAN, on three oxides and TiCoSb, whose gaps reach 2.2 eV, it fell short of all 14 measured coefficients, typically by a third. Our checks add no k-points between the lines that a note describes, so a value can occasionally be off by several times what they show, above all where many bands cross near an edge, as in a supercell."}, "notes": ["Each mass is that of one parabolic band with as many electrons and the same conductivity or Seebeck coefficient.", "The values without an axis are for grains of all orientations side by side.", "While one sign of carrier conducts, the coefficient depends on how the relaxation time changes with energy, and not on its length. The second set of values has scattering in proportion to the density of states, which in doped crystals missed measurements by more, nearly always falling short, and sometimes had the wrong sign.", "Doping only moves the Fermi level in the static crystal's bands, which is crude at 10²¹ per cm³. Phonon drag and polarons are left out, and whether the crystal can be so doped or so heated isn't calculated.", "The remaining notes are on the crystal's structure and ground state.", "The gap in r²SCAN+rVV10 is typically 20 to 30% too narrow, by our tests.", "With spin–orbit coupling a gap in r²SCAN+rVV10 is usually too narrow, so it needn't be nearer the real one than the gap without."], "structure": {"cell": {"a": 4.21, "b": 8.663, "c": 6.021}, "sites": [["Mg", "2a", 0, 0.1397, 0], ["Be", "2a", 0, 0.6099, 0.0027], ["Te", "2a", 0, 0.3987, 0.2755], ["Te", "2a", 0, 0.8535, 0.2079]], "relaxed_in": "r²SCAN+rVV10", "starting_structure": "a calculated one from the Alexandria database"}, "values": {"net_doping_per_cm3": [1e+18, 1e+19, 1e+20, 1e+21], "seebeck_coefficient_microvolt_per_K": {"300 K": [-381, -195, -86, -30], "600 K": [-503, -311, -158, -59], "900 K": [-584, -389, -213, -86]}, "seebeck_coefficient_with_scattering_by_density_of_states_microvolt_per_K": {"300 K": [-329, -144, -19, -8], "600 K": [-417, -223, -69, -18], "900 K": [-480, -285, -116, -30]}, "seebeck_coefficient_by_axis_microvolt_per_K": {"a": {"300 K": [-379, -192, -82, -33], "600 K": [-497, -305, -153, -63], "900 K": [-580, -385, -211, -89]}, "b": {"300 K": [-380, -193, -79, -27], "600 K": [-494, -302, -147, -53], "900 K": [-571, -376, -201, -79]}, "c": {"300 K": [-388, -204, -109, -30], "600 K": [-532, -340, -183, -61], "900 K": [-614, -418, -236, -90]}}, "conductivity_over_relaxation_time_1e18_per_ohm_m_s": {"300 K": [0.073, 0.72, 6.7, 55], "600 K": [0.069, 0.68, 6.5, 54], "900 K": [0.065, 0.65, 6.3, 53]}, "conductivity_over_relaxation_time_by_axis_1e18_per_ohm_m_s": {"a": {"300 K": [0.077, 0.75, 6.6, 54], "600 K": [0.07, 0.69, 6.4, 53], "900 K": [0.064, 0.64, 6.1, 52]}, "b": {"300 K": [0.1, 1.0, 9.0, 62], "600 K": [0.095, 0.94, 8.5, 60], "900 K": [0.085, 0.84, 7.9, 58]}, "c": {"300 K": [0.038, 0.38, 4.4, 50], "600 K": [0.042, 0.42, 4.7, 49], "900 K": [0.045, 0.46, 4.8, 48]}}, "fermi_level_above_the_conduction_band_bottom_eV": {"300 K": [-0.05, 0.02, 0.16, 0.46], "600 K": [-0.16, -0.03, 0.13, 0.45], "900 K": [-0.3, -0.12, 0.09, 0.44]}, "conductivity_mass_in_electron_masses": {"300 K": [0.39, 0.39, 0.42, 0.51], "600 K": [0.41, 0.41, 0.43, 0.52], "900 K": [0.43, 0.44, 0.45, 0.53]}, "seebeck_mass_in_electron_masses": {"300 K": [0.42, 0.43, 0.65, 1.0], "600 K": [0.54, 0.55, 0.71, 1.0], "900 K": [0.67, 0.68, 0.77, 1.0]}, "highest_power_factor_over_relaxation_time_1e10_W_per_m_K2_s": {"300 K": 6.0, "600 K": 20, "900 K": 40}, "doping_at_that_power_factor_per_cm3": {"300 K": 2e+20, "600 K": 4e+20, "900 K": 6e+20}, "seebeck_coefficient_at_that_power_factor_microvolt_per_K": {"300 K": -65, "600 K": -94, "900 K": -110}, "with_a_coefficient_of_at_least_100_microvolt_per_K": {"highest_power_factor_over_relaxation_time_1e10_W_per_m_K2_s": {"300 K": 3.8, "600 K": 20}, "doping_at_that_power_factor_per_cm3": {"300 K": 5e+19, "600 K": 3e+20}, "seebeck_coefficient_at_that_power_factor_microvolt_per_K": {"300 K": -101, "600 K": -100}}, "gap_of_these_bands_eV": 2.19}, "ground_state": {"method": "r²SCAN+rVV10", "program": "dft", "energy_above_hull_meV_per_atom": 49, "magnetic_order": "none"}, "notes_on_the_results": {"notes": ["The bands have a gap of 2.19 eV, against a gap of 2.41 eV without spin–orbit coupling.", "Within 0.3 eV of their bottom, the conduction bands have minima at Γ (one valley) and at the zone-boundary point k = (0.5, 0, 0) (one valley, shared by 2 bands, 0.15 eV higher). Here k is in the reciprocal axes of the conventional cell. Valleys with a barrier of under 15 meV between them count as one. Where two bands cross, the interpolation can make the crossing look like a valley.", "The sums count the calculated bands' states within 1.2 eV of the band edges, with BoltzTraP2's limit on the Fermi function's argument (fd._FD_XMAX) set to 60. For the second set, our script finds the mean squared velocity at each energy in bins of 0.005 meV, on up to eight randomly shifted k-meshes.", "BoltzTraP2 interpolated the bands from 511 k-points that symmetry leaves distinct, and misses further points near the edges by about 1 meV. The crystal's lattice planes lie up to 8.7 Å apart, so each k-point near a band edge was put on a line of 12 across the zone, at right angles to those planes. As a check, the sums were repeated with lines of half as many, and with a Fourier series that is smoother from one line to the next, each time with other random shifts. That changes the given tables of Seebeck coefficients and conductivities by 2% or less, with a coefficient's size taken as at least 86 μV/K and at most 500.", "The highest power factor is sought among the dopings of 10¹⁷ to 10²¹ per cm³ that give the coefficient the carriers' own sign, and leave the Fermi level within 0.5 eV of the gap. At 300 and 600 K its coefficient is under 100 μV/K in size, so the carriers' own conduction of heat would leave a poor thermoelectric."]}, "run_times": {"this_property": ["r²SCAN single point, 2 runs (8 atoms): 6 s (54 k-points) and 12 s (180 k-points) on 4 vCPUs (AMD EPYC).", "r²SCAN single point with band energies, 2 runs (8 atoms, 54 k-points): 7 s (bands at 4 k-points) and 20 s (bands at 70 k-points) on 4 vCPUs (AMD EPYC).", "r²SCAN+SOC single point with band energies, 4 runs (8 atoms, 54 k-points): from 8 s (bands at 9 k-points) to 22 s (bands at 86 k-points) on 16 vCPUs (AMD EPYC), summing to 68 s.", "r²SCAN+SOC single point with band energies, 2 runs (8 atoms, 54 k-points): 3.2 min (bands at 163 k-points) and 5.2 min (bands at 164 k-points) on 4 vCPUs (Intel Xeon).", "BoltzTraP2, band interpolation and Boltzmann transport, 3 runs (8 atoms, 18 bands): from 26 s (511 irreducible k-points) to 38 s (370 irreducible k-points) on 4 vCPUs (AMD EPYC), summing to 1.7 min.", "BoltzTraP2, band interpolation and search for valleys (8 atoms, 18 bands, 190 irreducible k-points): 8 s on 4 vCPUs (AMD EPYC).", "Together these used 62 vCPU-minutes."]}}